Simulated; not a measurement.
{"formula": "BaAg2Ga2", "space_group": "P4/nmm", "property": "optical response and colour of a metal", "method": {"name": "r²SCAN", "program": "dft", "known_error": "In our tests on 21 metals, its reflectance near 633 nm missed the measured one by 4 percentage points in the median, but by 19 to 28 in copper, TiN and AuAl₂, and in an earlier test by 38 in VN."}, "notes": ["The spectrum is that of independent particles, without local fields or spin–orbit coupling. The free electrons' damping isn't calculated, but taken as 0.1 eV. The transitions between bands are smeared by 0.1 eV, and their lifetimes, which would smooth peaks and dips, are left out.", "A reflectance is a flat surface's at normal incidence, and the colour is that of its mirror reflection in daylight. They and ε are means over polarisations. The film is free-standing and has that mean ε, and the sunlight is AM1.5G. The sphere is far smaller than the wavelength, and a value for a range is a mean over photon energy.", "r²SCAN puts the filled d bands of Ag too high, so any transitions from them begin too low, in a true metal by some tenths of an eV.", "The lowest plasmon is taken as the first energy at which ε₁ rises through zero with an ε₂ under 2, or under 5 if that zero is sharp. The strongest peak of energy loss can lie far higher. Over 8 eV ε₁ often grazes zero, so the plasmon can be many eV wide, and another zero could have counted. Its energy hasn't been tested against measurement."], "caution": "The crystal's structure or ground state is in some doubt; see the notes after the results.", "values": {"unscreened_plasma_energy_of_free_electrons_eV": 4.33, "least_unscreened_plasma_energy_over_polarisations_eV": 3.42, "polarisation_of_plasmon_and_onset": "across c", "lowest_plasmon_eV": 10.5, "interband_onset_eV": null, "reflectance_percent": {"450 nm": 63, "550 nm": 70, "633 nm": 68, "650 nm": 68}, "permittivity_at_633_nm": {"ε1": -12, "ε2": 16}, "interband_ε2": {"0.5 eV": 71, "0.75 eV": 42, "1 eV": 32, "1.25 eV": 31, "1.5 eV": 30, "2 eV": 15, "3 eV": 4.9, "5 eV": 5.2}, "plasmonic_quality_−ε1/ε2_at_633_nm": 0.75, "colour_CIELAB": {"L*": 86, "a*": -4, "b*": 5, "C*": 6}, "sunlight_absorbed_by_an_opaque_piece_percent": 32, "daylight_through_a_10_nm_film_percent": 30, "width_of_hyperbolic_range_eV": 0.0, "absorption_of_a_small_sphere_in_water_um2_per_um3": {"400 to 700 nm": 29, "700 to 1350 nm": 4.3}, "mean_interband_ε2_from_800_to_2500_nm": 37}, "structure": {"origin_choice": 2, "cell": {"a": 4.72, "c": 10.554}, "sites": [["Ba", "2c", 0.25, 0.25, 0.2524], ["Ag", "2a", 0.75, 0.25, 0], ["Ag", "2c", 0.25, 0.25, 0.6277], ["Ga", "2b", 0.75, 0.25, 0.5], ["Ga", "2c", 0.25, 0.25, 0.8839]], "relaxed_in": "r²SCAN", "starting_structure": "a calculated one from the Open Quantum Materials Database"}, "ground_state": {"method": "r²SCAN", "program": "dft", "energy_above_hull_meV_per_atom": 58, "magnetic_order": "none"}, "notes_on_the_results": {"notes": ["The free electrons' plasma energy is 4.33 eV (4.7 across c and 3.4 along c). The plasmon is given for light polarised across c, where the crystal conducts best. That polarisation's ε₁ first rises through zero at 4.90 eV, but with an ε₂ of 4.4 that is too damped to count as a plasmon. With such a loss a zero counts only if its width is under a fifth of its energy, and this one's width is more than that energy. The lowest zero that is sharp, or has little loss, is the plasmon at 10.50 eV.", "For light polarised across c, the ε₂ of the transitions between bands is already over 1 at 0.3 eV, the lowest energy that is looked at, so no onset is given. A clear window, in which it stays under 1 just above the plasmon, is looked for only where the plasmon lies under 5 eV.", "The absorption of a small sphere of it in water has no strong, clear peak between 0.5 and 5 eV, but rises to 73 μm² per μm³ by 5 eV. The sphere's plasmon needs ε₁ near −3.5 and a small ε₂.", "From 3.31 eV to 4.10 eV, ε₁ is negative for one polarisation and positive for another, and that is the widest of several such stretches. But to count as hyperbolic it has to be larger in size than ε₂ in both, and no such range is 0.05 eV wide. Within that stretch it comes nearest at 3.88 eV, where ε is −1.9 + 4.7i across c and 2.2 + 6.2i along c.", "The remaining notes are on the crystal's structure and ground state.", "Another structure of this formula, one from OQMD in space group I4/mmm, lies 29 meV per atom below the crystal."]}, "run_times": {"this_property": ["r²SCAN single point with independent-particle optics (10 atoms, 256 k-points, 128-point k-mesh for the optics, 154 bands, k·p interpolation between the k-points): 53 s on 4 vCPUs (AMD EPYC)."]}}